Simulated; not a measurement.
{"formula": "Y5Ge6", "space_group": "Cmmm", "property": "plasma frequency and Fermi velocity", "method": {"name": "r²SCAN", "program": "The DFT code and BoltzTraP2 26.3.1", "known_error": "In our tests on 28 metals, its plasma frequencies missed the measured ones by 13% in the median and were mostly too high, most of all in the magnets Fe and FeSn, at 1.7 and 2.6 times the measured."}, "notes": ["BoltzTraP2 interpolated the bands from 1169 irreducible k-points. The sums over the Fermi surface are at 300 K, without spin–orbit coupling. The plasma frequency is Drude's, unscreened. All electrons are taken to have one mean free path λ, which isn't calculated. Correlations that make electrons heavier are left out."], "structure": {"cell": {"a": 3.971, "b": 29.012, "c": 4.262}, "sites": [["Y", "2a", 0, 0, 0], ["Y", "4i", 0, 0.3856, 0], ["Y", "4j", 0, 0.1992, 0.5], ["Ge", "4i", 0, 0.2813, 0], ["Ge", "4j", 0, 0.0996, 0.5], ["Ge", "4j", 0, 0.4581, 0.5]], "relaxed_in": "r²SCAN", "starting_structure": "a calculated one from the Alexandria database"}, "values": {"plasma_frequency_eV": 3.26, "rms_fermi_velocity_1e5_m_per_s": 4.8, "resistivity_times_mean_free_path_1e-16_ohm_m2": 23.8, "lowest_plasma_frequency_eV": 1.9, "highest_plasma_frequency_eV": 4.68, "resistivity_times_mean_free_path_along_best_axis_1e-16_ohm_m2": 11.8, "resistivity_times_mean_free_path_along_worst_axis_1e-16_ohm_m2": 57.8}, "ground_state": {"method": "r²SCAN", "program": "dft", "energy_above_hull_meV_per_atom": 45, "magnetic_order": "none"}, "notes_on_the_results": {"notes": ["The plasma frequency is 4.68 eV along a, 2.50 along b and 1.90 along c, with a root mean square of 3.26.", "The resistivity times λ is 11.8 × 10⁻¹⁶ Ω m² along a, 41.4 along b and 57.8 along c, with a harmonic mean of 23.8."]}, "run_times": {"this_property": ["r²SCAN single point with band energies, 7 runs (11 atoms, 200 k-points): from 11 s (bands at 179 k-points) to 28 s (bands at 1,169 k-points) on 16 vCPUs (AMD EPYC), summing to 2.0 min.", "BoltzTraP2, band interpolation and Boltzmann transport, 4 runs (11 atoms, 6 bands): from 3 s (85 irreducible k-points) to 7 s (1,169 irreducible k-points) on 4 vCPUs (Intel Xeon), summing to 17 s.", "Together these used 33 vCPU-minutes."]}}